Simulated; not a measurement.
{"formula": "Ca2MgSi2O7", "space_group": "P2_1/c", "property": "surface energy and band edges", "of": {"face": "(1 0 0)", "termination": "half a plane of O, with Ca at 0.55 Å beneath it as cut"}, "method": {"name": "r²SCAN on a slab, with HSE06 for the band edges that are marked so", "program": "dft", "known_error": "In our tests on ten faces, ionisation energies were on average 0.4 eV off in HSE06 and 0.8 in r²SCAN, and up to 1.1 and 1.7 too low (MgO), and seven faces' affinities 0.3 and 0.4 eV off on average, and up to 0.9 and 1.2; the surface energy is untested."}, "notes": ["The band edges are the crystal's own, and leave out the face's states in the gap.", "The cut leaves half of one plane on each side, and a face that ends in a whole plane can have very different values.", "The cut breaks 13.2 Ca–O (2.28 to 2.47 Å), 2.6 Mg–O (1.90 Å) and 2.6 Si–O (1.61 Å) bonds per nm², besides 2.6 Ca–O (3.00 Å) contacts, for the two new faces together.", "The slab is bare and stoichiometric. A learned potential (PET-OMat) chose its cut and starting positions, from which r²SCAN relaxed it, with its middle held. A reconstruction may have been missed.", "The remaining notes are on the crystal's structure and ground state.", "The gap in r²SCAN is typically 20 to 30% too narrow, by our tests."], "caution": "Some of these results are doubtful; see the notes after them.", "values": {"surface_energy_J_per_m2": 0.94, "ionisation_energy_eV": 6.48, "electron_affinity_eV": 1.02, "ionisation_energy_hse06_eV": 7.26, "electron_affinity_hse06_eV": 0.75, "gap_at_face_eV": 4.62, "filled_surface_states_above_valence_top_eV": 0.6, "empty_surface_states_below_conduction_bottom_eV": 0.24, "tensile_surface_stress_averaged_over_directions_N_per_m": 2.8, "outer_atoms_move_out_from_slab_middle_A": {"O": -0.8}}, "structure": {"cell": {"a": 9.122, "b": 7.71, "c": 9.826, "beta": 121.43}, "sites": [["Ca", "4e", 0.0702, 0.2175, 0.026], ["Ca", "4e", 0.4187, 0.5536, 0.6987], ["Mg", "4e", 0.2155, 0.6052, 0.8882], ["Si", "4e", 0.1607, 0.541, 0.2878], ["Si", "4e", 0.3864, 0.2295, 0.4181], ["O", "4e", 0.0045, 0.0619, 0.6404], ["O", "4e", 0.1426, 0.5512, 0.4442], ["O", "4e", 0.179, 0.7287, 0.2243], ["O", "4e", 0.2503, 0.095, 0.2837], ["O", "4e", 0.3404, 0.0705, 0.8408], ["O", "4e", 0.3745, 0.2266, 0.5759], ["O", "4e", 0.432, 0.6856, 0.0671]], "relaxed_in": "r²SCAN", "starting_structure": "a calculated one from the Materials Project", "slab": {"atoms": 144, "thickness_A": 23.4, "surface_cell": {"a": 7.71, "b": 9.83, "gamma": 90.0}}}, "ground_state": {"method": "r²SCAN", "program": "dft", "energy_above_hull_meV_per_atom": 20, "magnetic_order": "none"}, "notes_on_the_results": {"notes": ["Relaxing forms new Si–O bonds of 1.66 Å in place of severed ones.", "It moves O atoms by up to 1.9 Å, so the values are of a face that has rearranged, and may no longer end as it was cut.", "The surface energy isn't converged with thickness: a thinner slab gives 1.03 J/m².", "The lowest of the face's empty states lies only 1.26 eV under the vacuum level, and so may reach well outside the face."]}, "run_times": {"this_property": ["The learned potential PET-OMat, first guess at the structure, which DFT may not use (48 atoms): 17 s on 4 vCPUs (AMD EPYC).", "The learned potential PET-OMat, screening and relaxations of candidate slabs, 4 runs: from 2.2 min (at most 128 atoms, 1 face) to 15 min (at most 200 atoms, 6 faces) on 16 vCPUs (Intel Xeon), summing to 30 min.", "r²SCAN relaxation in a fixed cell, 6 runs (6 k-points, cell with vacuum): from 31 s (96 atoms, 8 steps) to 2.9 min (144 atoms, 8 steps) on 16 vCPUs, summing to 8.3 min.", "r²SCAN single point, 11 runs: from 13 s (48 atoms, 3×3×3 k-mesh) to 2.6 min (144 atoms, 9 k-points, cell with vacuum) on 16 vCPUs, summing to 8.3 min.", "r²SCAN single point with band energies, 4 runs: from 6 s (48 atoms, 20 k-points, bands at 1 k-point) to 4.6 min (144 atoms, 9 k-points, bands at 14 k-points, cell with vacuum) on 16 vCPUs, summing to 11 min.", "r²SCAN single point with band energies (48 atoms, 8 k-points, bands at 1 k-point): 24 s on 4 vCPUs (Intel Xeon).", "HSE06 single point with band energies (48 atoms, 8 k-points, bands at 1 k-point): 19 s on 16 vCPUs (AMD EPYC).", "HSE06 single point, 2 runs (96 atoms, 4 k-points, cell with vacuum): 88 s to 2.9 min each on 16 vCPUs.", "Together these used 17 vCPU-hours.", "These runs were for 3 cuts of its faces together."]}}